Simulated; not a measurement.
{"subject": "A step of wet etching: the Si–Sn bond of Si(OH)₃–SnH₃, attacked in water by F⁻, with 3 further water molecules", "context": "The cluster is a free molecule that stands for one site of SiGeSn, with no lattice to hold it. The etchant is met in ammonium fluoride and buffered HF. Clusters and etchants are crossed systematically, so this needn't be a workable etch, and one step's rate isn't a film's etch rate.", "cluster_smiles": "O[Si:1](O)(O)[SnH3:2]", "etchant_smiles": "[F-:3]", "numbered_atoms": "1 is the centre, 2 leaves it, and 3 or an atom like it attacks. Protons on N, O, S and halogens are free to move, so the names are of the starting forms.", "total_charge": -1, "method": {"search": "A learned potential (OrbMol-v2), with a correction for the solvent that we fitted to DFT, searched at random for the complexes, intermediates and saddles, with protons passing directly or by way of the other molecules. It kept only paths on which the named etchant breaks the named bond, though a water may bind the centre too, and which leave the cluster's other bonds whole. So an attack by another of the molecules, on another bond or on a capping group may be faster. Most of that search ran on a quicker network that we taught to copy the potential, which then refined the lowest. All structures are closed shells, so no path by way of radicals, or of the solid's own electrons and holes, was searched.", "structures_and_vibrations": "B3LYP-D4 in PySCF, in a C-PCM continuum of water with SMD's radii (but at least 2 Å for metals), then converged the lowest candidates, followed each saddle downhill to both its ends by relaxations in short steps, and gave the vibrations, by differences of its forces. Its basis is def2-SVP on H to F, and def2-TZVP on heavier atoms without the main groups' f functions, with diffuse functions on N, chalcogens and halogens. Every structure, vibration and energy here is from DFT or beyond. ", "energies": "Final energies are single points by PySCF, in the def2-TZVPD basis with density fitting, in SMD's continuum of water at 25 °C, with SMD18's radii for Br and I and at least 2 Å for each metal. Elements past Kr have def2's scalar-relativistic core potentials, and there is no other relativity, no spin–orbit coupling and no counterpoise correction. The second continuum is C-PCM, with 1.2 times the van der Waals radii (1.32 Å for H, and at least 2.4 Å for metals) and no surface tensions. The values in a vacuum are on the same structures. There most ions with two or more negative charges don't bind their last electrons, which only the basis holds in. CCSD(T) is a composite estimate of its basis limit in a vacuum, with ωB97M-V's solvation energy added: Hartree–Fock in quadruple zeta, MP2's correlation extrapolated from triple and quadruple zeta (both by PySCF), and Psi4's DLPNO-CCSD(T) less its local MP2 in triple zeta, with its normal cut-offs, but for a tight one on pairs and looser ones on triples. The bases are jun-cc-pV(n+d)Z for H, B to F and Al to Cl, cc-pwCVnZ for the d block, and aug-cc-pwCVnZ less its highest diffuse shell for the heavier p block, with core potentials from Cu on. The d block's outer cores and the heavier p block's d shells are correlated, and other cores are frozen. On 14 small reactions of ours, the local approximation was 0.014 eV (0.6% of their mean size) from canonical CCSD(T) on average, and at most 0.04 eV (3%), and bound every complex a little too weakly.", "charges_and_bond_orders": "Charges, Wiberg's bond orders (both in intrinsic atomic orbitals) and frontier levels are ωB97M-V's in SMD. Atoms are numbered by their lines in that point's own structure, and angles are in degrees.", "free_energies": "A free energy adds to each method's energy the zero-point and thermal terms of a rigid rotor and harmonic oscillator, with Grimme's free-rotor entropy for soft modes, at 1 mol/L. Each state is the lowest arrangement that was found for it, with no symmetry number or entropy of conformers, so values are for one bond. Changes of conformer and of hydrogen bonds, the moves of protons away from an intermediate's centre or within the reactants' and products' complexes, and a metal's uptake of water are all taken to be fast.", "barriers_and_rates": "The barrier is the largest rise in free energy along the path, from the separate reactants, their complex, or any intermediate that is reached before that rise's top. B3LYP-D4, with estimated thermal terms, judges which minima off the path are so reached. But where such a minimum seemed deep enough to raise the barrier, and its way in lay within about 30 kJ/mol of that top, ωB97M-V at 25 °C settles it for all methods. Every method's barrier is along the path that is lowest by ωB97M-V, which needn't be its own lowest. Rates are Eyring's, with no tunnelling or recrossing. The continuum is that of pure water at 25 °C at every temperature, which is a rough stand-in for a hot or concentrated bath, and its own entropy is counted in the energy. Bringing molecules together costs a gas's entropy here, so a barrier from the separate reactants probably grows too fast with temperature, by roughly 15 kJ/mol in 100 K, and these rates give no reliable activation energy."}, "known_errors": "These calculations missed their check against measurements, in every method. On 31 measured rates of molecules in water, ωB97M-V's barriers are 13 kJ/mol (17%) off on average, which is over a hundredfold in rate. It orders 49 of 53 clearly different pairs of molecules' rates rightly, but its differences are about as far off as the measured ones are large. Against 19 etch rates of Si, Ge and their compounds, each taken as one site's barrier, it's 27 kJ/mol (30%) off, and orders only 16 of 21 clear pairs rightly, so it doesn't predict selectivities. Its 22 activation energies are 30 kJ/mol (51%) too low on average. No molecule tested an oxidation, fluoride's attack on Si, or any bond of Si or Ge but Si–O, and nothing tested HfO₂, ZrO₂, a low-k film or any III–V compound but AlN. In our own tests, three new searches in place of the one, with an earlier and less thorough way of following them up, moved 102 barriers by 4 kJ/mol (6%) on average, 13 of them by over 10, and by at most 26. Converging and vibrating the structures again in a triple-zeta basis on every atom moved 21 smaller cases' barriers by 1.2 kJ/mol (1.4%) on average, and by at most 4. The forces leave out the grid's response. Adding it, on a finer grid, moved 34 structures' free energies by 0.3 kJ/mol on average (0.4% of a typical barrier), and by at most 3.", "separate_reactants": {"about": "The zero of every level is the cluster alone at 1 mol/L, and the etchant together with its waters at 1 mol/L, each in the continuum.", "cluster": {"centre": "Si2", "centre's_charge": 1.52, "centre's_neighbours": [{"atoms": "Si2–Sn5", "group": "SnH₃, which leaves", "length_ang": 2.579, "bond_order": 0.88, "charge": 0.41}, {"atoms": "Si2–O1", "group": "OH", "length_ang": 1.648, "bond_order": 0.74, "charge": -0.92, "hydrogen_bonds_accepted": 0, "angle_from_the_leaving_atom": 112}, {"atoms": "Si2–O3", "group": "OH", "length_ang": 1.648, "bond_order": 0.74, "charge": -0.92, "hydrogen_bonds_accepted": 0, "angle_from_the_leaving_atom": 113}, {"atoms": "Si2–O4", "group": "OH", "length_ang": 1.647, "bond_order": 0.74, "charge": -0.92, "hydrogen_bonds_accepted": 0, "angle_from_the_leaving_atom": 112}], "highest_filled_eV": -9.431, "lowest_empty_eV": 0.665}, "etchant_with_its_waters": {"molecules": "F⁻ + 3 H₂O", "highest_filled_eV": -11.043, "imaginary_modes_counted_as_real_per_cm": ["44i"]}}, "mechanism": "associative: the centre takes a new group, and the bond breaks afterwards", "lowest_path_found": [{"point": "the reactants' complex", "molecules": "SiSnH₆O₃ + F⁻ + 3 H₂O", "free_energy_at_25_C_kJ_per_mol": {"ωB97M-V": 17.2, "PBE0-D3(BJ)": 10.4, "r²SCAN-D4": 5.7, "LC-ωPBE-D3(BJ)": 21.5, "ωB97M-V in C-PCM": 11.2}, "energy_without_thermal_terms_by_ωB97M-V_kJ_per_mol": -61.0, "centre": "Si2", "centre's_charge": 1.53, "centre's_neighbours": [{"atoms": "Si2–Sn5", "group": "SnH₃, which leaves", "length_ang": 2.584, "bond_order": 0.85, "charge": 0.38}, {"atoms": "Si2–O1", "group": "OH", "length_ang": 1.654, "bond_order": 0.73, "charge": -0.92, "hydrogen_bonds_accepted": 0, "angle_from_the_leaving_atom": 109}, {"atoms": "Si2–O3", "group": "OH", "length_ang": 1.631, "bond_order": 0.78, "charge": -0.96, "hydrogen_bonds_accepted": 0, "angle_from_the_leaving_atom": 111}, {"atoms": "Si2–O4", "group": "OH", "length_ang": 1.636, "bond_order": 0.77, "charge": -0.95, "hydrogen_bonds_accepted": 0, "angle_from_the_leaving_atom": 111}]}, {"point": "saddle 1", "what": "Between the two ends of its descents, Si2–F6 forms.", "unstable_mode_per_cm": "124i", "that_mode_mostly_changes": ["Si2–F6"], "free_energy_at_25_C_kJ_per_mol": {"ωB97M-V": 31.1, "PBE0-D3(BJ)": 39.8, "r²SCAN-D4": 29.7, "LC-ωPBE-D3(BJ)": 43.0, "ωB97M-V in C-PCM": 27.6}, "energy_without_thermal_terms_by_ωB97M-V_kJ_per_mol": -46.0, "centre": "Si2", "centre's_charge": 1.5, "centre's_neighbours": [{"atoms": "Si2–Sn5", "group": "SnH₃, which leaves", "length_ang": 2.565, "bond_order": 0.87, "charge": 0.4}, {"atoms": "Si2–O1", "group": "OH", "length_ang": 1.697, "bond_order": 0.66, "charge": -0.94, "hydrogen_bonds_accepted": 0, "angle_from_the_leaving_atom": 97}, {"atoms": "Si2–O3", "group": "OH", "length_ang": 1.672, "bond_order": 0.71, "charge": -0.92, "hydrogen_bonds_accepted": 0, "angle_from_the_leaving_atom": 120}, {"atoms": "Si2–O4", "group": "OH", "length_ang": 1.656, "bond_order": 0.74, "charge": -0.93, "hydrogen_bonds_accepted": 0, "angle_from_the_leaving_atom": 119}, {"atoms": "Si2–F6", "group": "F", "length_ang": 2.177, "bond_order": 0.22, "charge": -0.66, "hydrogen_bonds_accepted": 2, "angle_from_the_leaving_atom": 79}]}, {"point": "intermediate 1", "what": "an adduct", "molecules": "SiSnH₆O₃F⁻ + 3 H₂O", "free_energy_at_25_C_kJ_per_mol": {"ωB97M-V": 13.1, "PBE0-D3(BJ)": 19.3, "r²SCAN-D4": 10.8, "LC-ωPBE-D3(BJ)": 30.9, "ωB97M-V in C-PCM": -0.9}, "energy_without_thermal_terms_by_ωB97M-V_kJ_per_mol": -62.5, "centre": "Si2", "centre's_charge": 1.7, "centre's_neighbours": [{"atoms": "Si2–Sn5", "group": "SnH₃, which leaves", "length_ang": 2.778, "bond_order": 0.62, "charge": 0.1}, {"atoms": "Si2–O1", "group": "OH", "length_ang": 1.694, "bond_order": 0.66, "charge": -0.89, "hydrogen_bonds_accepted": 1, "angle_from_the_leaving_atom": 86}, {"atoms": "Si2–O3", "group": "OH", "length_ang": 1.659, "bond_order": 0.74, "charge": -0.94, "hydrogen_bonds_accepted": 0, "angle_from_the_leaving_atom": 95}, {"atoms": "Si2–O4", "group": "OH", "length_ang": 1.682, "bond_order": 0.7, "charge": -0.92, "hydrogen_bonds_accepted": 0, "angle_from_the_leaving_atom": 84}, {"atoms": "Si2–F6", "group": "F", "length_ang": 1.712, "bond_order": 0.49, "charge": -0.65, "hydrogen_bonds_accepted": 0, "angle_from_the_leaving_atom": 174}]}, {"point": "saddle 2", "what": "Between the two ends of its descents, Si2–Sn5 breaks.", "unstable_mode_per_cm": "84i", "that_mode_mostly_changes": ["Si2–Sn5"], "free_energy_at_25_C_kJ_per_mol": {"ωB97M-V": 12.0, "PBE0-D3(BJ)": 18.1, "r²SCAN-D4": 8.6, "LC-ωPBE-D3(BJ)": 36.5, "ωB97M-V in C-PCM": -2.6}, "energy_without_thermal_terms_by_ωB97M-V_kJ_per_mol": -59.3, "note": "By ωB97M-V, with the thermal terms, it lies under a neighbouring minimum, and so is no barrier from that side.", "centre": "Si2", "centre's_charge": 1.82, "centre's_neighbours": [{"atoms": "Si2–Sn5", "group": "SnH₃, which leaves", "length_ang": 3.032, "bond_order": 0.41, "charge": -0.04}, {"atoms": "Si2–O1", "group": "OH", "length_ang": 1.673, "bond_order": 0.68, "charge": -0.89, "hydrogen_bonds_accepted": 1, "angle_from_the_leaving_atom": 83}, {"atoms": "Si2–O3", "group": "OH", "length_ang": 1.636, "bond_order": 0.78, "charge": -0.93, "hydrogen_bonds_accepted": 0, "angle_from_the_leaving_atom": 91}, {"atoms": "Si2–O4", "group": "OH", "length_ang": 1.662, "bond_order": 0.72, "charge": -0.91, "hydrogen_bonds_accepted": 0, "angle_from_the_leaving_atom": 81}, {"atoms": "Si2–F6", "group": "F", "length_ang": 1.676, "bond_order": 0.53, "charge": -0.64, "hydrogen_bonds_accepted": 0, "angle_from_the_leaving_atom": 174}]}, {"point": "intermediate 2", "what": "an intermediate with the bond broken and a new group on the centre", "molecules": "SiH₃O₃F + SnH₃⁻ + 3 H₂O", "free_energy_at_25_C_kJ_per_mol": {"ωB97M-V": -33.8, "PBE0-D3(BJ)": -37.5, "r²SCAN-D4": -51.2, "LC-ωPBE-D3(BJ)": -3.4, "ωB97M-V in C-PCM": -46.9}, "energy_without_thermal_terms_by_ωB97M-V_kJ_per_mol": -106.6, "centre": "Si2", "centre's_charge": 2.0, "centre's_neighbours": [{"atoms": "Si2–Sn5", "group": "SnH₃, which leaves", "length_ang": 4.886, "bond_order": 0, "charge": -0.09}, {"atoms": "Si2–O1", "group": "OH", "length_ang": 1.626, "bond_order": 0.77, "charge": -0.92, "hydrogen_bonds_accepted": 0, "angle_from_the_leaving_atom": 54}, {"atoms": "Si2–O3", "group": "OH", "length_ang": 1.617, "bond_order": 0.8, "charge": -0.95, "hydrogen_bonds_accepted": 0, "angle_from_the_leaving_atom": 91}, {"atoms": "Si2–O4", "group": "OH", "length_ang": 1.627, "bond_order": 0.76, "charge": -0.92, "hydrogen_bonds_accepted": 1, "angle_from_the_leaving_atom": 80}, {"atoms": "Si2–F6", "group": "F", "length_ang": 1.611, "bond_order": 0.61, "charge": -0.59, "hydrogen_bonds_accepted": 0, "angle_from_the_leaving_atom": 157}]}, {"point": "saddle 3", "what": "Between the two ends of its descents, H12 moves from O4 to Sn5.", "unstable_mode_per_cm": "1139i", "that_mode_mostly_changes": ["O4–H12", "Sn5–H12"], "free_energy_at_25_C_kJ_per_mol": {"ωB97M-V": 3.6, "PBE0-D3(BJ)": 1.4, "r²SCAN-D4": -15.5, "LC-ωPBE-D3(BJ)": 20.3, "ωB97M-V in C-PCM": -4.8}, "energy_without_thermal_terms_by_ωB97M-V_kJ_per_mol": -55.6, "centre": "Si2", "centre's_charge": 1.95, "centre's_neighbours": [{"atoms": "Si2–Sn5", "group": "SnH₄, which leaves", "length_ang": 4.099, "bond_order": 0, "charge": 0.22}, {"atoms": "Si2–O1", "group": "OH", "length_ang": 1.638, "bond_order": 0.75, "charge": -0.95, "hydrogen_bonds_accepted": 0, "angle_from_the_leaving_atom": 81}, {"atoms": "Si2–O3", "group": "OH", "length_ang": 1.635, "bond_order": 0.75, "charge": -0.95, "hydrogen_bonds_accepted": 0, "angle_from_the_leaving_atom": 96}, {"atoms": "Si2–O4", "group": "O", "length_ang": 1.599, "bond_order": 0.88, "charge": -1.04, "hydrogen_bonds_accepted": 2, "angle_from_the_leaving_atom": 49}, {"atoms": "Si2–F6", "group": "F", "length_ang": 1.628, "bond_order": 0.59, "charge": -0.6, "hydrogen_bonds_accepted": 0, "angle_from_the_leaving_atom": 157}], "other_changing_bonds": [{"atoms": "O4–H12", "length_ang": 1.379, "bond_order": 0.27}, {"atoms": "Sn5–H12", "length_ang": 1.898, "bond_order": 0.67}], "other_imaginary_modes_counted_as_real_per_cm": ["20i"]}, {"point": "the products' complex", "molecules": "SiH₂O₃F⁻ + SnH₄ + 3 H₂O", "free_energy_at_25_C_kJ_per_mol": {"ωB97M-V": -63.6, "PBE0-D3(BJ)": -52.0, "r²SCAN-D4": -65.7, "LC-ωPBE-D3(BJ)": -52.3, "ωB97M-V in C-PCM": -56.0}, "energy_without_thermal_terms_by_ωB97M-V_kJ_per_mol": -129.9, "centre": "Si2", "centre's_charge": 1.93, "centre's_neighbours": [{"atoms": "Si2–Sn5", "group": "SnH₄, which leaves", "length_ang": 4.469, "bond_order": 0, "charge": 0.64}, {"atoms": "Si2–O1", "group": "OH", "length_ang": 1.641, "bond_order": 0.74, "charge": -0.96, "hydrogen_bonds_accepted": 0}, {"atoms": "Si2–O3", "group": "OH", "length_ang": 1.658, "bond_order": 0.7, "charge": -0.93, "hydrogen_bonds_accepted": 0}, {"atoms": "Si2–O4", "group": "O", "length_ang": 1.576, "bond_order": 0.99, "charge": -1.09, "hydrogen_bonds_accepted": 2}, {"atoms": "Si2–F6", "group": "F", "length_ang": 1.632, "bond_order": 0.58, "charge": -0.61, "hydrogen_bonds_accepted": 0}]}], "barrier": {"at_25_C_kJ_per_mol": {"ωB97M-V": 37.4, "PBE0-D3(BJ)": 39.8, "r²SCAN-D4": 35.7, "LC-ωPBE-D3(BJ)": 43.0, "ωB97M-V in C-PCM": 42.1}, "range_over_the_methods_kJ_per_mol": 7.3, "that_range_as_percent_of_ωB97M-V's_barrier": 20, "by_ωB97M-V_it_runs": "from intermediate 2 to saddle 3", "its_parts_by_ωB97M-V_kJ_per_mol": {"energy_in_a_vacuum": 74.6, "the_continuum": -23.6, "zero_point_energy": -13.7, "thermal_enthalpy": 0.5, "minus_T_times_entropy": -0.5}, "the_same_rise_by_the_structures'_B3LYP-D4_kJ_per_mol": 36.3}, "rates": [{"celsius": 25, "barrier_by_ωB97M-V_kJ_per_mol": 37.4, "log10_of_the_rate_per_second_with_1_mol_per_L_of_etchant": {"ωB97M-V": 6.2, "PBE0-D3(BJ)": 5.8, "r²SCAN-D4": 6.5, "LC-ωPBE-D3(BJ)": 5.3, "ωB97M-V in C-PCM": 5.4}}, {"celsius": 80, "barrier_by_ωB97M-V_kJ_per_mol": 42.9, "log10_of_the_rate_per_second_with_1_mol_per_L_of_etchant": {"ωB97M-V": 6.5, "PBE0-D3(BJ)": 5.2, "r²SCAN-D4": 6.7, "LC-ωPBE-D3(BJ)": 4.8, "ωB97M-V in C-PCM": 6.7}}], "net_reaction": {"about": "That bond's reaction with the neutral reagent, between separate molecules in the continuum with no explicit water, each at 1 mol/L but for water, which is pure. Against eight measured equilibria, ωB97M-V's net reactions are 28 kJ/mol (109%) too favourable for the four in which HF replaces a borate's OH, and 6 (47%) off on average for the rest. Against the NBS tables (Wagman et al., J. Phys. Chem. Ref. Data 11, Suppl. 2, 1982), ωB97M-V in SMD hydrates a lone HF 14 kJ/mol (43%) too weakly, and a water 4 kJ/mol (16%) too strongly, which by itself makes the side with HF too high.", "smiles": "F + O[Si](O)(O)[SnH3] >> O[Si](O)(O)F + [SnH4]", "free_energy_at_25_C_kJ_per_mol": {"ωB97M-V": -141.9, "PBE0-D3(BJ)": -124.8, "r²SCAN-D4": -141.4, "LC-ωPBE-D3(BJ)": -133.3, "CCSD(T)": -139.6, "ωB97M-V in C-PCM": -143.4}, "energy_without_thermal_terms_by_ωB97M-V_kJ_per_mol": -131.6}, "other_saddles_or_held_points": {"about": "These are the structures' own B3LYP-D4 energies, with no thermal terms, above the reactants' complex. None is on the paths above.", "list": [{"between": ["intermediate 2", "an intermediate with the bond broken and a new group on the centre"], "is_a_saddle": true, "energy_kJ_per_mol": 6.9, "changing_bonds_ang": ["Si–O 2.25"]}, {"between": ["intermediate 2", "an intermediate with the bond broken and a new group on the centre"], "is_a_saddle": true, "energy_kJ_per_mol": 10.1, "changing_bonds_ang": ["O–H 1.53", "O–H 1.31", "O–H 1.03", "O–H 1.14"]}, {"between": ["the products' complex", "an intermediate with the bond broken and a new group on the centre"], "is_a_saddle": true, "energy_kJ_per_mol": 33.1, "changing_bonds_ang": ["Sn–H 1.93", "O–H 1.33"]}, {"between": ["the products' complex", "an intermediate with the bond broken and a new group on the centre"], "is_a_saddle": true, "energy_kJ_per_mol": 36.8, "changing_bonds_ang": ["Sn–H 1.96", "O–H 1.30"]}]}, "starts_in_the_search": 8714, "series": ["M(OH)₃–M′H₃, in which what changes is the elements M and M′", "Si(OH)₃–SnH₃ with each etchant"], "structures_ang": {"the separate cluster": ["O 0.741 -1.498 -1.306", "Si 0.299 0.005 -0.796", "O -0.812 0.553 -1.881", "O 1.630 0.961 -0.966", "Sn -0.602 -0.007 1.621", "H 0.103 -2.224 -1.229", "H -1.271 1.389 -1.703", "H 2.364 0.856 -0.341", "H -1.789 -1.231 1.830", "H 0.660 -0.303 2.747", "H -1.324 1.498 2.024"], "the reactants' complex": ["O -1.569 1.723 2.437", "Si -0.903 0.938 1.143", "O -0.936 -0.663 1.451", "O 0.602 1.577 1.083", "Sn -2.252 1.505 -0.987", "F 0.143 -2.351 -0.067", "O 2.556 -2.026 0.867", "O 0.672 -0.952 -2.200", "O 2.394 0.395 -0.492", "H -2.492 1.527 2.658", "H -0.521 -1.338 0.816", "H 1.281 1.159 0.477", "H -3.914 1.074 -0.845", "H -1.687 0.704 -2.406", "H -2.217 3.187 -1.357", "H 1.627 -2.213 0.556", "H 2.488 -1.937 1.829", "H 0.417 -1.521 -1.421", "H -0.113 -0.409 -2.377", "H 2.600 -0.407 0.046", "H 1.826 0.028 -1.213"], "saddle 1": ["O -1.694 2.280 1.483", "Si -1.049 1.038 0.524", "O -2.027 1.243 -0.816", "O 0.496 1.613 0.371", "Sn -1.509 -0.894 2.148", "F -0.366 -0.671 -0.639", "O 1.748 -1.990 0.213", "O 0.795 -0.161 -2.955", "O 2.696 0.400 -0.944", "H -1.618 3.175 1.117", "H -1.849 0.586 -1.506", "H 1.176 1.103 -0.121", "H -2.428 -2.172 1.443", "H -2.374 -0.447 3.579", "H -0.056 -1.633 2.714", "H 0.902 -1.558 -0.070", "H 1.693 -2.011 1.181", "H 0.274 -0.352 -2.133", "H 0.398 0.644 -3.321", "H 2.588 -0.460 -0.482", "H 2.206 0.266 -1.784"], "intermediate 1": ["O -0.216 -1.834 1.033", "Si -0.943 -0.414 1.605", "O -0.025 0.961 1.741", "O -2.597 -0.364 1.904", "Sn -1.692 0.046 -1.030", "F -0.603 -0.843 3.228", "O 2.504 0.834 -1.453", "O 1.811 -1.737 -0.818", "O 0.717 2.575 -0.348", "H 0.135 -2.394 1.747", "H 0.126 1.516 0.940", "H -2.823 -0.544 2.833", "H -2.509 1.557 -1.423", "H -0.568 0.003 -2.380", "H -2.900 -1.070 -1.667", "H 2.261 -0.094 -1.204", "H 3.389 0.971 -1.083", "H 1.468 -2.150 -1.625", "H 1.056 -1.766 -0.181", "H 1.360 1.969 -0.797", "H 0.049 2.777 -1.020"], "saddle 2": ["O 0.966 -0.196 -1.929", "Si 0.310 -1.570 -1.233", "O -1.203 -1.485 -0.617", "O 1.331 -2.800 -0.779", "Sn 1.453 -0.356 1.299", "F -0.164 -2.270 -2.680", "O -1.508 2.354 1.053", "O -0.032 2.306 -1.251", "O -2.075 -0.254 1.634", "H 0.925 -0.201 -2.902", "H -1.404 -1.037 0.244", "H 1.344 -3.545 -1.404", "H 0.795 -0.770 2.908", "H 3.145 -0.757 1.707", "H 1.612 1.386 1.633", "H -0.902 2.690 1.731", "H -0.966 2.331 0.224", "H -0.572 2.554 -2.016", "H 0.325 1.414 -1.471", "H -1.509 -0.497 2.383", "H -1.873 0.702 1.467"], "intermediate 2": ["O 1.298 -1.648 1.193", "Si -0.072 -1.946 0.372", "O -1.449 -1.631 1.158", "O -0.074 -1.253 -1.101", "Sn 1.681 2.461 1.546", "F -0.061 -3.548 0.194", "O 2.046 0.129 -1.823", "O -2.258 0.886 0.981", "O -2.007 0.637 -1.757", "H 1.529 -0.711 1.423", "H 0.764 -0.793 -1.410", "H 2.883 -0.284 -1.556", "H 1.532 2.139 -0.233", "H -0.099 2.193 1.755", "H 1.994 0.700 1.856", "H 1.939 0.893 -1.208", "H -1.357 -0.089 -1.620", "H -1.789 -0.687 1.147", "H -2.250 0.928 -0.006", "H -2.775 0.213 -2.169", "H -1.474 1.410 1.257"], "saddle 3": ["O -1.579 -0.867 0.939", "Si -1.643 -0.845 -0.697", "O -1.180 -2.313 -1.250", "O -0.905 0.420 -1.339", "Sn 2.144 0.631 -0.171", "F -3.216 -0.811 -1.116", "O 1.306 -3.156 -0.534", "O -1.479 2.802 -0.239", "O -0.911 1.500 2.113", "H -1.348 -0.017 1.399", "H -0.277 -2.627 -0.990", "H 0.403 0.533 -0.920", "H 2.962 -0.919 -0.004", "H 3.438 1.565 -0.885", "H 2.239 1.181 1.491", "H 1.285 -3.644 0.304", "H 1.873 -2.383 -0.352", "H -1.281 1.958 -0.732", "H -0.806 3.433 -0.535", "H -1.080 2.086 1.333", "H 0.057 1.473 2.187"], "the products' complex": ["O -1.662 -1.894 0.485", "Si -1.822 -0.893 -0.805", "O -0.896 -1.456 -2.060", "O -1.660 0.645 -0.500", "Sn 2.532 -0.107 -0.172", "F -3.303 -1.266 -1.377", "O -0.482 -0.905 2.726", "O -0.238 2.173 -2.145", "O -0.576 1.594 1.678", "H -1.238 -1.539 1.309", "H 0.036 -1.185 -2.057", "H 1.852 -0.132 -1.746", "H 4.210 -0.434 -0.286", "H 2.299 1.441 0.518", "H 1.777 -1.300 0.791", "H -0.454 0.046 2.436", "H 0.440 -1.201 2.672", "H 0.629 1.742 -2.180", "H -0.778 1.585 -1.540", "H 0.327 1.842 1.427", "H -0.993 1.245 0.825"]}, "run_times": ["search by a learned potential (OrbMol-v2) plus a model of solvation, 3 runs (10 to 21 atoms): 86 to 1,693 s each on 16 vCPUs (AMD EPYC, Intel Xeon).", "convergence of saddles, with the descents to their ends, by B3LYP-D4 in C-PCM water, in PySCF, 7 runs (21 atoms): 392 to 669 s each on 8 vCPUs (AMD EPYC).", "relaxation of the lowest candidates by B3LYP-D4 in C-PCM water, in PySCF, 4 runs (21 atoms): 313 to 606 s each on 8 vCPUs (AMD EPYC, Intel Xeon).", "vibrations by B3LYP-D4 in C-PCM water, in PySCF, 7 runs (21 atoms): 431 to 691 s each on 16 vCPUs (AMD EPYC, Intel Xeon).", "def2-TZVPD single points in PySCF, in four functionals in SMD water, and in ωB97M-V also in C-PCM and a vacuum, 15 runs (2 to 21 atoms): 11 to 599 s each on 4 vCPUs (AMD EPYC, Intel Xeon).", "relaxation of the lowest candidates by B3LYP-D4 in C-PCM water, in PySCF, 5 runs (2 to 11 atoms): 12 to 178 s each on 4 vCPUs (AMD EPYC, Intel Xeon).", "vibrations by B3LYP-D4 in C-PCM water, in PySCF, 5 runs (2 to 11 atoms): 7 to 194 s each on 4 vCPUs (AMD EPYC, Intel Xeon).", "search by a learned potential (OrbMol-v2) plus a model of solvation, 3 runs (2 to 8 atoms): 11 to 142 s each on 4 vCPUs (AMD EPYC)."]}